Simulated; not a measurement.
{"formula": "Sb2Si3O9", "space_group": "P6_3/m", "property": "Mössbauer parameters", "of": {"nucleus": "121Sb"}, "method": {"name": "r²SCAN+rVV10", "program": "dft", "known_error": "In our tests its isomer shifts missed 16 measured ones by 0.5 mm/s on average, and its quadrupole couplings missed 83 measured ones of various elements, three of them Sb's, by 10% in the median."}, "notes": ["The parameters are for atoms at rest. Velocities are for the γ ray of 37.13 keV. The coupling is eQVzz, for the ground level's tabulated quadrupole moment Q of −543 mb (Stone, IAEA, INDC(NDS)-0833, 2021).", "The isomer shift is against InSb, from the density at the nucleus by a straight line that is fitted to the measured shifts of 16 sites. In our tests that line put InSb itself at +0.47 mm/s, and not at zero. How well it ranks similar crystals hasn't been tested.", "Spin–orbit coupling is left out, which can move the gradients at and beside Sb. In our tests it moved some heavy elements' by next to nothing, and Bi's in Bi₂Se₃ by over half.", "The remaining notes are on the crystal's structure and ground state.", "The gap in r²SCAN+rVV10 is typically 20 to 30% too narrow, by our tests."], "values": {"sites": {"Sb": {"isomer_shift_mm_per_s": -5.2, "quadrupole_coupling_mm_per_s": 18.07, "Vzz_1e21_V_per_m2": -41.2, "asymmetry": 0, "Vzz_axis": "along c"}}}, "structure": {"cell": {"a": 6.879, "c": 9.147}, "sites": [["Sb", "4f", "1/3", "2/3", 0.0188], ["Si", "6h", 0.2799, 0.0753, 0.25], ["O", "6h", 0.0656, 0.8189, 0.25], ["O", "12i", 0.0995, 0.678, 0.6038]], "relaxed_in": "r²SCAN+rVV10", "starting_structure": "a calculated one from the Materials Project"}, "ground_state": {"method": "r²SCAN+rVV10", "program": "dft", "energy_above_hull_meV_per_atom": 0, "magnetic_order": "none"}, "notes_on_the_results": {"notes": ["By Löwdin's projections, Sb's valence shell holds 1.71 s and 1.73 p electrons, of which the p orbital along the axis of Vzz holds 0.81 electrons, and the two across it 0.46 each on average. These counts move charge from anions to cations, so they compare only between sites with like neighbours, and to about 0.03 electron. In our tests such counts followed large changes of a gradient, but not always those of about 10%. In a few test crystals an s electron was worth about −19 mm/s of shift, and a p electron +1."]}, "run_times": {"this_property": ["r²SCAN+rVV10 single point with electric field gradients (28 atoms, 144 k-points): 13 s on 16 vCPUs (AMD EPYC).", "r²SCAN+rVV10 single point (28 atoms, 144 k-points): 14 s on 16 vCPUs (AMD EPYC).", "Together these used 7.2 vCPU-minutes."]}}